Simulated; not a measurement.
{"formula": "Ba2Mg3In5", "space_group": "P-4m2", "property": "Bader charges", "method": {"name": "r²SCAN, with Bader's analysis of the density", "program": "our DFT code", "known_error": "In our tests on over 100 crystals, our DFT code's and VASP's mean charges of an element differed by 0.01 e in the median, and by about 0.3 e at most, in perchlorates, where our DFT code's match a calculation with all the electrons."}, "notes": ["Sites are numbered by element in the order of the structure's list, and are given only where an element's atoms differ by 0.05 e or more.", "A Bader charge is not an oxidation state: in a salt it's usually smaller, and in an alloy it also counts how the atoms share the space.", "Our own script averages the atoms' charges, and gives any maximum of the density on a bond between two like atoms of a non-metal or metalloid to those atoms.", "Electrons between the atoms, as in an electride, count as an atom's unless the density has a maximum there."], "caution": "The crystal's structure or ground state is in some doubt; see the notes after the results.", "values": {"mean_charges_e": {"Ba": 1.23, "Mg": 1.31, "In": -1.28}, "charges_of_unlike_sites_e": {"In1": -0.44, "In2": -1.07, "In3": -1.9}, "mean_basin_volumes_Å3": {"Ba": 30.3, "Mg": 10.3, "In": 41.2}}, "structure": {"cell": {"a": 4.857, "c": 12.601}, "sites": [["Ba", "2g", 0, 0.5, 0.2516], ["Mg", "1a", 0, 0, 0], ["Mg", "1b", 0.5, 0.5, 0], ["Mg", "1c", 0.5, 0.5, 0.5], ["In", "1d", 0, 0, 0.5], ["In", "2g", 0, 0.5, 0.6378], ["In", "2g", 0, 0.5, 0.8667]], "relaxed_in": "r²SCAN", "starting_structure": "a calculated one, made by putting other elements into a structure from the Materials Project or the Crystallography Open Database and relaxing it with the learned potential PET-OMat"}, "ground_state": {"method": "r²SCAN", "program": "our DFT code", "energy_above_hull_meV_per_atom": 0, "magnetic_order": "none"}, "notes_on_the_results": {"notes": ["The remaining notes are on the crystal's structure and ground state.", "Learned potentials relaxed some other structures of this formula and put them higher, and DFT didn't calculate them, so one may still be lower."]}, "run_times": {"this_property": ["Our DFT code, r²SCAN single point with Bader charges (10 atoms, 294 k-points): 26 s on 4 vCPUs (AMD EPYC)."]}}